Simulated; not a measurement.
{"title": "Hydrogen abstraction by a radical, on α-cristobalite SiO₂(101) with 4.9 single silanols per nm²: first SiH₃(NiPr₂) binds at O–H and loses NiPr₂ as HNiPr₂; and in this step the radical O takes a hydrogen from the grafted group's central atom", "sort": "hydrogen abstraction by a radical", "process": "Steps of this sort occur in a plasma's half-cycle of atomic layer deposition. These molecules and this surface are one of many combinations that were calculated for comparison, and need not be a working process.", "equation": "O–SiH₃* + O → O–SiH₂* + OH", "notation": "A star marks what is bound to the surface. The atoms before a grafted atom count the surface's hydrogens that its ligands have taken, and it may be bonded to more. NiPr₂ is diisopropylamido.", "surface": "α-cristobalite SiO₂(101) with 4.9 single silanols per nm², carrying the product of O–H* + SiH₃(NiPr₂) → O–SiH₃* + HNiPr₂. Its Si atom is bonded to one O of the face's own", "molecules": ["SiH₃(NiPr₂), (diisopropylamino)silane (DIPAS)", "O, oxygen atom"], "series": [{"series": "on α-cristobalite SiO₂(101) with 4.9 single silanols per nm²: first SiH₃(NiPr₂) binds at O–H and loses NiPr₂ as HNiPr₂; and in this step the radical R takes a hydrogen from the grafted group's central atom", "what_changes": "the radical R", "here": "O"}], "method": {"slab": "The slab was cut from the bulk crystal, with two sheets of tetrahedra. Its lowest layers are held at the bulk's places, and their cut bonds are capped with H. Its top was annealed with the learned potential PET-MAD-S 1.6, and r²SCAN+rVV10 then chose among several forms. The cell has r²SCAN+rVV10's own lattice constants. For this record DFT relaxed all but the 40 held atoms of the slab's 115 (Si₃₃H₁₈O₆₄), in a periodic cell of 12.86 by 12.86 Å at 99° (1.63 nm²) that is 25 Å high. Any DFT that went into making the slab beforehand, as for its lattice constants, was done in our DFT code, another plane-wave PAW code.", "dft": "Plane-wave PAW DFT in VASP 6.6.1, with a cutoff of 500 eV, the Γ point alone, Gaussian smearing of 0.01 eV and a dipole correction. Each gas is one molecule in a box, at the same cutoff. The PAW datasets are VASP's H_GW, O_GW_new and Si, whose projectors are applied in real space on slabs. Structures were converged on r²SCAN+rVV10's own forces, to 0.03 eV/Å unless a doubt says otherwise, by our optimiser, in which a learned potential only chooses the next point. Each energy is then a single point from a fresh start, with its total moment held at a whole number. Where a closed shell on a slab had orbitals that polarise easily, or a narrow gap, a start with opposed moments was tried too, and a triplet if that won, if the gap was narrow or, in r²SCAN+rVV10, if one atom had filled and empty levels close together. A molecule with a small gap was tried at other total moments. Other methods began from r²SCAN+rVV10's moments, and on a slab kept an open shell's total. The lowest state is given, and that search can miss a lower one. The values in HSE06-D3(BJ), rev-vdW-DF2 and RPBE are such single points on r²SCAN+rVV10's structures, and not those methods' own minima or saddles. RPBE has no dispersion term, so can put a state that dispersion binds, as it does a large adsorbed molecule, far too high. Short launches in RPBE start each run, seed its spins, and print the charges of r²SCAN+rVV10's orbitals, which they then hold still. Their energies and forces, of which VASP can warn, aren't used.", "search": "The radical was set down by rule at the 2 most open sites, and the path was sought in DFT from there, with no wider search. Another path, or another reaction altogether, may exist.", "clusters": "A value “on a cluster” is the slab's in HSE06-D3(BJ), plus the named method's less HSE06-D3(BJ)'s on H4O2Si, which is cut from each structure around the reacting atoms, with H on its 1 cut bonds. A gas is its own cluster. Those runs are PySCF's, all-electron and scalar-relativistic (X2C), with density fitting and no counterpoise correction. The functionals are in x2c-TZVPPall with added diffuse functions, and the VV10 and rVV10 terms are evaluated on densities that were converged without them. CCSD(T) is on restricted Hartree–Fock orbitals in x2c-TZVPPall, with a frozen core, and without the empty natural orbitals that MP2 and HSE06 hardly fill. MP2 adds those orbitals and the step to x2c-QZVPPall with diffuse functions, without extrapolating. Whatever the cluster leaves out, such as most of a molecule's binding by dispersion, stays the hybrid's. In six other cases, ωB97M-V's values on a cluster lay a mean 0.07 eV (6%) from its values on the whole slab in our DFT code, mostly binding more, and 0.19 eV (25%) for one adsorption.", "zero_point_terms": "They are harmonic, from the vibrations of 6 atoms at and around the reacting bonds, with all the others held. Each is for r²SCAN+rVV10's own states, and needn't suit a method whose value is between others. DFT's are from central differences of 0.03 Å, which soften the turning of an X–H, so that a free H₂'s or HF's reads up to about 200i cm⁻¹. "}, "known_errors": ["This sort of step hasn't been checked against measurements. Where 17 of our saddles' energies from the gas were set against experiments, mostly for small molecules on silicon and metals, r²SCAN+rVV10 was off by 0.38 eV on average (70% of their mean size), and too low in 16. On the same structures the error was 0.30 eV (55%) in rev-vdW-DF2, 0.28 eV (51%) in RPBE. These checks, and any counts of repeated searches, are from calculations in our DFT code, another code. On our DFT code's structures for 81 cases, VASP's barriers and energies differed from that code's by a mean 0.016 eV in r²SCAN+rVV10 (1.4% of their mean size), by 0.009 eV or less in HSE06-D3(BJ) and RPBE (under 1%), and by 0.031 eV in rev-vdW-DF2 (3%). In the 38 quickest of 64 cases that were repeated whole, r²SCAN+rVV10's values differed by a median 0.013 eV (1%). But three of those searches ended with another path or site, and had values up to fourfold, or 1.5 eV, apart.", "In our DFT code, a finer k-mesh moved barriers and reaction energies by under 0.01 eV on average (under 1%), and by 0.17 eV at most.", "Energies are electronic ones, extrapolated to no smearing, with no zero-point, thermal or entropy terms and no spin–orbit coupling. They hold for this slab and coverage, and the slab's size wasn't varied for this case."], "reacting_bonds": {"site_and_mechanism": "from a SiH₃ bonded to one O", "bonds_to_form": ["O116–H115"], "bonds_to_break": ["Si112–H115"]}, "outcome": "No barrier was found along this path. DFT followed it downhill to the reacted state. It starts 0.06 eV below the reactants apart, with the gas's nearest atom 2.3 Å from one of the surface's. The path's largest rise is from the path's end to the products apart.", "values": [{"quantity": "barrier from the path's start to its end", "definition": "No saddle was found, in r²SCAN+rVV10. The other methods didn't test that.", "eV": {"r²SCAN+rVV10": 0.0}}, {"quantity": "largest rise", "definition": "Each method's own largest rise from one state to a later one, between the reactants and the products, among the states that it calculated. In r²SCAN+rVV10 it's from the path's end to the products apart.", "eV": {"r²SCAN+rVV10": 0.52, "CCSD(T) on a cluster": null, "HSE06-D3(BJ)": 0.41, "rev-vdW-DF2": 0.56, "RPBE": 0.25, "ωB97M-V on a cluster": null}, "agreement": "The slab's 3 methods with dispersion span 0.15 eV, or 29% of r²SCAN+rVV10's value.", "zero_point_term_to_add_eV": {"r²SCAN+rVV10": -0.08}}, {"quantity": "reaction energy", "definition": "The energy of the products apart less that of the reactants apart. It's negative where the step releases energy. The surface after was relaxed from this path's end, and may not be in its lowest form.", "eV": {"r²SCAN+rVV10": -0.61, "CCSD(T) on a cluster": null, "HSE06-D3(BJ)": -0.54, "rev-vdW-DF2": -0.67, "RPBE": -0.72, "ωB97M-V on a cluster": null}, "agreement": "The slab's 3 methods with dispersion agree on the sign, and span 0.13 eV, or 21% of r²SCAN+rVV10's value. RPBE, without dispersion, has the same sign as r²SCAN+rVV10.", "zero_point_term_to_add_eV": {"r²SCAN+rVV10": -0.04}}, {"quantity": "reaction energy before anything leaves", "definition": "The energy of the path's end less that of the reactants apart.", "eV": {"r²SCAN+rVV10": -1.12, "CCSD(T) on a cluster": null, "HSE06-D3(BJ)": -0.95, "rev-vdW-DF2": -1.24, "RPBE": -0.98, "ωB97M-V on a cluster": null}, "agreement": "The slab's 3 methods with dispersion agree on the sign, and span 0.29 eV, or 26% of r²SCAN+rVV10's value. RPBE, without dispersion, has the same sign as r²SCAN+rVV10.", "zero_point_term_to_add_eV": {"r²SCAN+rVV10": 0.04}}, {"quantity": "desorption energy of what leaves", "definition": "The energy of the products apart less that of the path's end. It includes the surface's relaxation afterwards, and no barrier to it was searched for.", "eV": {"r²SCAN+rVV10": 0.52, "CCSD(T) on a cluster": null, "HSE06-D3(BJ)": 0.41, "rev-vdW-DF2": 0.56, "RPBE": 0.25, "ωB97M-V on a cluster": null}, "agreement": "The slab's 3 methods with dispersion agree on the sign, and span 0.15 eV, or 29% of r²SCAN+rVV10's value. RPBE, without dispersion, has the same sign as r²SCAN+rVV10.", "zero_point_term_to_add_eV": {"r²SCAN+rVV10": -0.08}}], "notes": ["A separate search over sites and conformers found no product of this equation alone that lies more than 0.05 eV below this path's.", "CCSD(T) on a cluster gave no energy for the arriving gas and the path's end. A closed shell or a doublet on the cluster can't stand for the slab's spin.", "ωB97M-V on a cluster gave no energy for the arriving gas and the path's end. A closed shell or a doublet on the cluster can't stand for the slab's spin.", "HSE06-D3(BJ)'s values, and any that build on them, are less sure for the path's end, where r²SCAN+rVV10's gap is under 0.3 eV, since exact exchange on so few k-points can open a false gap.", "HSE06-D3(BJ)'s exact exchange is on VASP's coarser grid (PRECFOCK = Fast). "], "states": {"about": "All of these are r²SCAN+rVV10's, unless a key names another method. An atom's number is its place in the cell, and a bonded neighbour is any atom within about 1.3 times the sum of the covalent radii, which at a saddle can be a mere contact. Energies count from the surface before the step, with any arriving gas far away. Stiff vibrations are the harmonic ones above 1300 cm⁻¹, of the atoms around the reacting bonds alone. An atom's moment is that within its Voronoi cell. A slab's gap and edges are those of the whole thin slab at its k-points, surface states and underside included, so they aren't the material's own. Where a molecule has no bound empty level, its LUMO is a state of its box. The dipole is the whole cell's, and is positive where its positive end is on top. Bader's charges are from VASP's smooth valence density, in basins that critic2 found, and in tests lay up to 0.23 e from those of our DFT code (about 6% of Si's, and 10% of H's). ", "in_order": [{"state": "the surface before the step", "is": "a minimum", "lengths_Å": {"Si112–H115": 1.48}, "stiff_vibrations_per_cm": [2197, 2235, 2248], "bonded_neighbours_Å": {"Si112": "H114 1.48, H115 1.48, H113 1.49, O98 1.63", "H115": "Si112 1.48"}, "bader_charges_e": {"Si112": 2.78, "H115": -0.65}, "gap_eV": {"r²SCAN+rVV10": 6.59, "HSE06-D3(BJ)": 7.51}, "band_edges_from_the_vacuum_eV": {"r²SCAN+rVV10": {"highest_filled": -8.12, "lowest_empty": -1.52}, "HSE06-D3(BJ)": {"highest_filled": -8.85, "lowest_empty": -1.34}}, "dipole_e_Å": 0.0}, {"state": "the arriving gas", "is": "an atom of O", "bonded_neighbours_Å": {"O116": "none"}, "bader_charges_e": {"O116": 0.0}, "moments_muB": {"molecule": 2.0, "O116": 2.0}}, {"state": "the path's start", "is": "no minimum, but the point from which DFT's free relaxation began, as a rule placed it", "energy_eV": -0.06, "lengths_Å": {"O116–H115": 2.28, "Si112–H115": 1.49}}, {"state": "the path's end", "is": "a minimum", "energy_eV": -1.12, "lengths_Å": {"O116–H115": 1.0, "Si112–H115": 2.39}, "stiff_vibrations_per_cm": [2185, 2233, 3164], "bonded_neighbours_Å": {"Si112": "H113 1.48, H114 1.49, O98 1.62", "H115": "O116 1.00", "O116": "H115 1.00"}, "bader_charges_e": {"Si112": 2.14, "H115": 0.56, "O116": -0.68}, "moments_muB": {"cell": 2.0, "O116": 0.94, "Si112": 0.46, "H115": 0.25}, "gap_eV": {"r²SCAN+rVV10": 0.22, "HSE06-D3(BJ)": 1.27}, "dipole_e_Å": 0.09}, {"state": "the surface after the step", "is": "a minimum", "stiff_vibrations_per_cm": [2155, 2191], "bonded_neighbours_Å": {"Si112": "H114 1.49, H113 1.49, O98 1.64"}, "bader_charges_e": {"Si112": 2.09}, "moments_muB": {"cell": 1.0, "Si112": 0.68}, "gap_eV": {"r²SCAN+rVV10": 2.53, "HSE06-D3(BJ)": 3.08}, "band_edges_from_the_vacuum_eV": {"r²SCAN+rVV10": {"highest_filled": -5.6, "lowest_empty": -3.07}, "HSE06-D3(BJ)": {"highest_filled": -6.02, "lowest_empty": -2.93}}, "dipole_e_Å": -0.02}, {"state": "the leaving gas", "is": "a molecule of HO", "lengths_Å": {"O116–H115": 0.97}, "stiff_vibrations_per_cm": [3683], "bonded_neighbours_Å": {"H115": "O116 0.97", "O116": "H115 0.97"}, "bader_charges_e": {"H115": 0.6, "O116": -0.6}, "moments_muB": {"molecule": 1.0, "O116": 0.95}, "homo_lumo_gap_eV": {"r²SCAN+rVV10": 2.33, "HSE06-D3(BJ)": 4.09}}]}, "structures": {"about": "Positions in Å of the reacting groups and the atoms that hold them, with the vacuum along +z. The slab is periodic in its plane, so two bonded atoms may be printed a cell apart. The minima and saddles are r²SCAN+rVV10's.", "the path's start": "O98 1.22 11.26 13.85; Si112 1.67 11.31 15.42; H113 2.29 12.63 15.69; H114 2.60 10.21 15.75; H115 0.44 11.20 16.26; O116 -1.39 11.10 17.61", "the path's end": "O98 1.36 11.24 13.83; Si112 1.20 11.48 15.43; H113 2.45 12.02 16.00; H114 0.73 10.25 16.11; H115 -0.22 13.40 15.62; O116 -0.66 14.30 15.66"}, "run_times": ["search for the lowest product with the learned potential PET-MAD and D3(BJ), 2 runs (116 to 137 atoms): 524 to 790 s each on 16 vCPUs (AMD EPYC).", "first guesses at the step's saddles with the learned potential PET-MAD and D3(BJ) (137 atoms): 559 s on 16 vCPUs (AMD EPYC).", "relaxations with a learned potential, and not DFT (115 atoms): 38 s on one shared H100.", "checks of the proposed structures with the learned potential PET-MAD and D3(BJ) (137 atoms): 105 s on 8 vCPUs (AMD EPYC).", "single points of a molecule or a capped cluster in HSE06-D3(BJ), ωB97M-V, r²SCAN+rVV10, in a triple-zeta basis, in PySCF, 3 runs (2 to 6 atoms): 25 to 49 s each on 8 vCPUs (AMD EPYC).", "CCSD(T) of a molecule or a capped cluster in a triple-zeta basis, with MP2 in a quadruple-zeta one, in PySCF, 3 runs (2 to 6 atoms): 18 to 27 s each on 8 vCPUs (AMD EPYC, Intel Xeon)."]}